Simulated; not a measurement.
{"formula": "MgAg2Zn", "space_group": "P4/mmm", "property": "relaxed structure and formation energy", "method": {"name": "r²SCAN", "program": "dft", "known_error": "On alloys and other crystals with few anions or none in our tests, it missed measured formation enthalpies by 0.05 eV per atom and volumes by 1.5% on average. Its competing phases and elements may have used any of our builds. Put on one zero, their energies agreed within 0.13 meV per atom in nine of ten, but about one magnetic run in fifty ended in another state."}, "notes": ["The hull is built from a list of measured and predicted phases of these elements, in the same method. Most of those were relaxed by a learned potential and then loosely by DFT, which in a few left the potential's cell as it was.", "In our tests the cohesive energies of 22 transition metals missed by 0.4 eV per atom on average, and a compound carries its elements' errors in proportion.", "The states at the Fermi level are averaged over about 0.1 eV.", "The formation energy is relative to hcp Mg, fcc Ag and hcp Zn."], "values": {"formation_energy_eV_per_atom": -0.116, "energy_above_hull_meV_per_atom": 21, "cohesive_energy_eV_per_atom": 2.35, "band_gap_eV": 0.0, "states_at_fermi_level_per_eV_per_atom": 0.26, "unenhanced_sommerfeld_coefficient_mJ_per_K2_per_mol_of_atoms": 0.6, "density_g_per_cm3": 7.61, "volume_Å3_per_atom": 16.65, "magnetic_order": "none", "dimensions_of_bonding": 3, "is_polar": false, "nearest_neighbours_Å": {"Ag–Zn": 2.8, "Mg–Ag": 2.8}, "neighbours": {"Mg": "8 Ag at 2.80 Å and 4 Zn at 3.05 Å [cuboctahedron]", "Ag": "4 Mg at 2.80 Å, 4 Zn at 2.80 Å and 4 Ag at 3.05 Å [cuboctahedron]", "Zn": "8 Ag at 2.80 Å and 4 Mg at 3.05 Å [cuboctahedron]"}, "shortest_distances_of_other_pairs_Å": {"Mg–Mg": 3.58, "Zn–Zn": 3.58}, "lowest_mixture_of_other_formulas": [{"formula": "MgAg3", "space_group": "Cmcm", "share_of_atoms": 0.509, "formation_energy_eV_per_atom": -0.13, "structure_is_by_analogy": true}, {"formula": "Mg2AgZn3", "space_group": "R-3m", "share_of_atoms": 0.368, "formation_energy_eV_per_atom": -0.176, "structure_is_from": "Alexandria"}, {"formula": "Ag6Zn7", "space_group": "R-3m", "share_of_atoms": 0.123, "formation_energy_eV_per_atom": -0.052, "structure_is_from": "Alexandria"}], "energy_above_that_mixture_meV_per_atom": 21}, "measured": ["Measured on MgZnAg2 (Fm-3m): volume 16.78 Å³/atom (diffraction)."], "structure": {"cell": {"a": 4.314, "c": 3.579}, "sites": [["Mg", "1a", 0, 0, 0], ["Ag", "2e", 0, 0.5, 0.5], ["Zn", "1c", 0.5, 0.5, 0]], "relaxed_in": "r²SCAN", "before_relaxation": {"source": "a calculated one from the Open Quantum Materials Database", "space_group": "P4/mmm", "cell": {"a": 4.439, "c": 3.495}, "sites": [["Mg", "1a", 0, 0, 0], ["Ag", "2e", 0, 0.5, 0.5], ["Zn", "1c", 0.5, 0.5, 0]]}}, "notes_on_the_results": {"notes": ["DFT reaches this structure both by itself and after a learned potential has taken the relaxation's first steps. No distortion of lower symmetry was looked for, except any that an order of spins or orbitals brings, so the crystal may be unstable against one.", "Another structure of this formula, a measured one (COD 1509668) in space group Fm-3m, lies 17 meV per atom below the crystal. That structure has a formation energy of −0.134 eV per atom and 16.6 Å³ per atom, and is listed with 4 atoms in its primitive cell. On its own mesh of k-points, that structure's gap is zero in r²SCAN.", "No lower state came from starting with parallel spins."]}, "run_times": {"relaxation_and_ground_state": ["The learned potential PET-MAD, first guess at the structure, which DFT may not use (4 atoms): 16 s on 4 vCPUs (AMD EPYC).", "r²SCAN single point, 8 runs (4 atoms): from 7 s (448 k-points, light settings) to 12 s (128 k-points, spin-polarised) on 4 vCPUs (Intel Xeon), summing to 79 s.", "r²SCAN relaxation, 4 runs (4 atoms): from 11 s (200 k-points, 7 steps) to 22 s (588 k-points, 7 steps) on 4 vCPUs (Intel Xeon), summing to 60 s.", "r²SCAN relaxation, 2 runs (4 atoms, 3,146 k-points, 7 steps): 20 to 26 s each on 16 vCPUs (Intel Xeon).", "r²SCAN single point with band energies (4 atoms, 686 k-points, bands at 291 k-points): 15 s on 4 vCPUs (Intel Xeon).", "Together these used 24 vCPU-minutes."]}}